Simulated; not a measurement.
{"formula": "SrCu3Al5", "space_group": "Cmcm", "property": "electric field gradients and quadrupole couplings", "method": {"name": "r²SCAN", "program": "dft", "known_error": "In our tests on 74 crystals, 83 quadrupole couplings of various elements lay typically 10% from the measured ones, and within 25% four times in five, though small ones can be far off."}, "notes": ["The gradients are for atoms at rest. Vzz is the tensor's principal value of largest size. A coupling is the size of eQVzz/h, for the isotope's tabulated quadrupole moment Q (Stone, IAEA, INDC(NDS)-0833, 2021). A site's number counts its element's sites in the structure's order."], "caution": "Some of these results are doubtful; see the notes after them.", "structure": {"cell": {"a": 3.998, "b": 12.508, "c": 12.71}, "sites": [["Sr", "4c", 0, 0.1588, 0.25], ["Cu", "4c", 0, 0.8734, 0.25], ["Cu", "8f", 0, 0.3909, 0.5386], ["Al", "4a", 0, 0, 0], ["Al", "8f", 0, 0.1995, 0.5653], ["Al", "8f", 0, 0.441, 0.1492]], "relaxed_in": "r²SCAN", "starting_structure": "a calculated one from the Alexandria database"}, "values": {"sites": {"Sr": {"Vzz_1e21_V_per_m2": 0.78, "asymmetry": 0.25, "isotope": "87Sr", "quadrupole_coupling_size_MHz": 5.77, "highest_NQR_line_MHz": 0.957}, "Cu1": {"Vzz_1e21_V_per_m2": -1.26, "asymmetry": 0.84, "Vzz_axis": "along c", "isotope": "63Cu", "quadrupole_coupling_size_MHz": 6.69, "highest_NQR_line_MHz": 3.72}, "Cu2": {"Vzz_1e21_V_per_m2": -0.92, "asymmetry": 0.93, "Vzz_axis": "at 79° to its shortest bond (to Al)", "isotope": "63Cu", "quadrupole_coupling_size_MHz": 4.89, "highest_NQR_line_MHz": 2.78}, "Al1": {"Vzz_1e21_V_per_m2": 3.54, "asymmetry": 0.05, "isotope": "27Al", "quadrupole_coupling_size_MHz": 12.5, "highest_NQR_line_MHz": 3.76}, "Al2": {"Vzz_1e21_V_per_m2": 1.53, "asymmetry": 0.88, "isotope": "27Al", "quadrupole_coupling_size_MHz": 5.41, "highest_NQR_line_MHz": 1.46}, "Al3": {"Vzz_1e21_V_per_m2": -1.57, "asymmetry": 0.14, "isotope": "27Al", "quadrupole_coupling_size_MHz": 5.58, "highest_NQR_line_MHz": 1.67}}}, "ground_state": {"method": "r²SCAN", "program": "dft", "energy_above_hull_meV_per_atom": 50, "magnetic_order": "none"}, "notes_on_the_results": {"notes": ["At Cu2, a coarser mesh of k-points changes the gradient by 17%.", "By Löwdin's projections, Cu1's d orbitals hold 9.72 electrons, and dxy + dx²−y² − (dxz + dyz)/2 − dz² is +0.03, with z along the axis of Vzz; Cu2's d orbitals hold 9.70 electrons, and dxy + dx²−y² − (dxz + dyz)/2 − dz² is −0.01, with z along the axis of Vzz. These counts move charge from anions to cations, so they compare only between sites with like neighbours, and to about 0.03 electron. A positive imbalance makes Vzz more positive, but uneven p orbitals, which aren't counted, often outweigh it.", "At Sr, Al1, Al2 and Al3, a coarser mesh of k-points may change the gradient by up to a quarter, or by 0.04 × 10²¹ V/m² where it is small.", "Where the asymmetry is near 1, Vzz's sign and axis say little."]}, "run_times": {"this_property": ["r²SCAN single point with electric field gradients, 2 runs (18 atoms): 14 s (324 k-points) and 22 s (640 k-points) on 16 vCPUs (AMD EPYC).", "r²SCAN single point (18 atoms, 324 k-points): 19 s on 16 vCPUs (AMD EPYC).", "Together these used 15 vCPU-minutes."]}}